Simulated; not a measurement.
{"material": "amorphous SiO₂/largely crystalline HfO₂ with an oxide layer of 75% Y and 25% Gd", "family": "dipole layers between amorphous silica and largely crystalline hafnia", "design": {"dopant": "Y", "codopant": "Gd", "share": 25}, "added_cations_1e14_per_cm2": {"Gd": 1.81, "Y": 5.44}, "method": "Learned potentials made this structure. NEP89 quenched the two films, and PET-MAD relaxed them, and then, with every mass set to 25 u, melted the middle of the stack at 5000 K, held it at 3200 K for 4.5 ps, cooled it to 1400 K in 9 ps and then to 100 K, and relaxed it. r²SCAN in VASP at 420 eV (PAW, Γ point, dipole correction) then relaxed it for up to 12 steps, towards 0.12 eV/Å. Atoms tagged 0 stayed where the potentials put them, and those tagged 2 moved as one body. A threshold shift is the vacuum step of a blank, which is the same stack with a layer of HfO₂, less this stack's. The learned potential is poor for open 4f shells, so it melted Y in place of Gd, and only the DFT relaxation tells the two apart. There Gd is trivalent, with its 4f electrons held in the core, so their levels are left out of the gap. Our DFT code has no PAW file of Eu, Gd or Yb with 4f in the core, so VASP calculated these cells. The undoped ones are our DFT code's.", "check_against_measurements": "This method missed its check: for six elements, differences between mean shifts were 0.32 V off, where 0.25 was allowed and predicting no change gives 0.44. That supports a large change's direction, and not its size. The other quantities are unchecked. Measured with Gd alone, in other stacks: about −0.35 V from a cap of unknown dose, though +0.11 V without the gate's silicon overlayer (Caraveo-Frescas et al., Applied Physics Letters, 2012). Measured with Y alone, in other stacks: −0.14 V for 0.1 nm of its oxide, and −0.22 V for 0.7 nm (Zheng et al., IEEE Transactions on Electron Devices, 2022).", "limits": "There is no silicon channel, gate metal or fixed charge, and the layer was put at the interface by hand. The potentials have no explicit long-range electrostatics. PET-MAD's energies favour large dipoles more than r²SCAN's do, so it probably exaggerates differences between layers. The slab's free faces can set its gap. The melt's height is fixed by an assumed volume for each oxide, which the added thickness mostly repeats.", "note": "This is one small glass. Its step scatters from glass to glass by 0.6 to 1.2 V, depending on the layer, so only the mean of many is a prediction. A state's shares are of its weight inside VASP's PAW spheres, and another division would give other shares.", "zero_of_the_shifts": "The blank only adds HfO₂ to HfO₂, which should shift nothing, yet its vacuum step lies 0.26 ± 0.05 V from that of the stack with no layer, for an unknown cause. So the zero of these shifts is unsure by about that much, and those from the blank were mostly more negative than the measured ones.", "threshold_shift_of_all_cells_V": {"mean": -0.417, "standard_error": 0.066, "cells": 128, "mean_from_the_stack_with_no_layer": -0.152}, "r2SCAN": {"vacuum_step_hafnia_less_silica_eV": -1.233, "slab_gap_eV": 4.033, "highest_filled_state_shares": {"Si": 0.0, "O": 0.91, "Hf": 0.08, "Y": 0.0, "Gd": 0.01}, "lowest_empty_state_shares": {"Si": 0.0, "O": 0.14, "Hf": 0.76, "Y": 0.08, "Gd": 0.02}, "threshold_shift_V": -0.294, "largest_force_left_eV_per_angstrom": 0.07, "dopants": {"Gd": {"effective_coordination_number": 4.39, "oxygen_bond_angstrom": 2.246, "share_of_its_oxygens_on_Si": 0.78, "share_of_its_oxygens_on_Hf": 0.33}, "Y": {"effective_coordination_number": 5.17, "oxygen_bond_angstrom": 2.269, "share_of_its_oxygens_on_Si": 0.52, "share_of_its_oxygens_on_Hf": 0.59}}, "Si_O_Si_bridges": 38, "oxygens_on_one_Si": 19, "O_O_bonds": 0}, "structure_from_the_learned_potentials": {"cell_angstrom": [10.5, 10.5, 29.0], "elements": "Si O O O O O O O O O Si O Si O O Si Si Si O O O O Si O O O O O Si O O Si O O O Si Si O O O O O O O O Si O Si O O Si Si Si O Si Si Si Si O O Si O O Si O O O Si O O Si O O O Hf Hf Hf O O Hf Hf O O O O Hf O O O Hf O O Hf O O O Hf O O Hf Hf Hf O Hf O O O O Hf O Hf O O O Hf Hf O O O O Hf O Hf O Hf O O O O Hf O O O O O O O Hf O O O O Hf Hf O Y O Y O O Y O O Gd O O Y O Gd O Y O Y O", "tags": "10111111100010110000100100100100111111000100100010111111100011001100011121121111111122221112121212122121122122222111212221212212122211211121122211111111111111111111", "positions_angstrom": [[6.312, 3.616, 11.331], [1.604, 3.578, 8.537], [8.806, 1.929, 9.323], [10.132, 3.975, 10.115], [5.861, 3.994, 12.786], [8.582, 9.909, 9.894], [9.478, 1.939, 11.842], [5.767, 4.4, 10.035], [5.536, 10.003, 10.591], [5.848, 6.997, 8.899], [1.526, 3.075, 7.003], [8.261, 9.441, 5.272], [9.107, 2.84, 10.59], [1.726, 1.472, 6.938], [10.018, 6.176, 11.621], [1.014, 6.696, 11.113], [8.939, 3.014, 5.918], [4.393, 4.19, 6.945], [9.164, 0.213, 7.395], [5.529, 4.785, 5.887], [3.478, 0.996, 10.21], [5.599, 0.946, 6.101], [9.341, 0.075, 5.778], [4.822, 10.478, 15.617], [7.541, 5.536, 7.457], [2.897, 3.779, 6.34], [7.298, 1.738, 15.383], [0.413, 10.182, 5.516], [8.28, 0.438, 8.716], [1.878, 7.068, 12.362], [4.138, 5.215, 8.178], [7.196, 8.347, 5.904], [1.69, 5.434, 10.332], [7.553, 6.52, 12.259], [0.979, 0.142, 10.074], [2.339, 7.937, 15.562], [1.528, 9.212, 9.378], [7.949, 8.063, 14.499], [1.435, 9.415, 7.756], [3.192, 10.084, 5.868], [8.231, 4.339, 5.215], [8.009, 4.127, 11.136], [5.116, 2.912, 7.641], [6.744, 0.899, 8.431], [8.311, 6.538, 9.696], [7.1, 5.345, 5.897], [7.702, 2.66, 6.942], [7.386, 6.855, 8.4], [3.065, 8.995, 9.868], [7.171, 6.848, 5.217], [1.232, 3.938, 10.02], [4.928, 5.753, 9.53], [2.037, 1.134, 10.957], [6.39, 1.995, 11.156], [4.218, 10.133, 9.674], [8.515, 5.868, 11.142], [6.1, 0.486, 11.771], [1.708, 10.411, 6.499], [7.702, 8.119, 7.434], [9.097, 1.572, 5.127], [7.46, 6.611, 13.918], [8.468, 5.458, 14.546], [4.488, 10.1, 8.097], [6.295, 1.896, 7.239], [0.71, 7.979, 10.067], [1.826, 0.498, 12.413], [5.653, 8.899, 5.922], [4.717, 10.113, 6.488], [10.487, 3.394, 6.429], [1.746, 2.727, 10.966], [3.113, 3.665, 15.207], [4.252, 6.276, 10.862], [4.705, 6.119, 23.873], [3.217, 6.495, 19.326], [6.94, 2.951, 18.621], [6.144, 9.622, 22.346], [9.095, 1.282, 16.269], [5.764, 1.077, 18.138], [3.347, 9.537, 19.526], [9.814, 0.821, 19.716], [4.522, 7.89, 19.897], [5.699, 6.201, 20.285], [6.116, 2.307, 20.306], [8.283, 4.367, 19.306], [2.263, 6.121, 23.822], [0.893, 2.621, 22.341], [9.956, 9.62, 23.873], [5.029, 0.872, 22.055], [2.835, 2.009, 15.208], [4.472, 0.928, 19.836], [8.45, 7.662, 18.31], [10.278, 7.871, 22.058], [7.096, 9.426, 18.53], [5.03, 7.87, 22.06], [5.948, 6.23, 14.333], [10.279, 4.372, 22.057], [1.899, 6.009, 17.762], [2.263, 2.621, 23.814], [3.106, 1.018, 18.01], [8.809, 4.369, 23.45], [6.146, 2.62, 22.351], [10.286, 4.408, 19.434], [9.956, 6.12, 23.873], [9.955, 8.013, 19.685], [5.82, 9.687, 20.222], [5.029, 4.369, 22.059], [2.305, 0.868, 21.859], [10.419, 5.303, 17.583], [0.894, 6.122, 22.347], [2.263, 9.624, 23.82], [3.557, 4.368, 23.447], [7.514, 2.623, 23.829], [7.557, 4.366, 21.866], [7.148, 4.229, 16.994], [3.772, 4.457, 19.992], [4.419, 1.547, 16.628], [7.557, 0.876, 21.866], [0.198, 2.563, 20.179], [7.556, 7.87, 21.865], [4.704, 9.62, 23.87], [3.557, 0.869, 23.445], [8.494, 1.634, 18.362], [6.143, 6.119, 22.349], [2.138, 4.496, 16.25], [3.558, 7.869, 23.448], [7.514, 9.624, 23.82], [5.201, 4.195, 18.643], [2.307, 4.372, 21.86], [0.655, 9.714, 20.123], [8.808, 7.87, 23.449], [9.957, 2.619, 23.87], [10.278, 0.87, 22.055], [0.109, 0.375, 17.857], [1.936, 4.412, 19.032], [4.704, 2.618, 23.873], [3.513, 2.548, 20.25], [3.229, 8.215, 14.246], [1.852, 9.872, 18.158], [7.514, 6.122, 23.822], [9.582, 10.358, 14.927], [0.156, 6.199, 20.249], [2.306, 7.87, 21.864], [0.894, 9.621, 22.345], [8.81, 0.87, 23.449], [0.819, 7.969, 18.182], [9.557, 8.516, 16.005], [7.468, 10.399, 12.456], [3.137, 10.498, 14.066], [5.084, 0.431, 13.038], [7.804, 9.858, 16.74], [3.858, 6.274, 12.958], [3.01, 4.472, 13.84], [5.743, 7.96, 18.268], [9.562, 10.354, 11.74], [3.169, 7.136, 16.687], [9.987, 2.856, 15.685], [10.486, 4.845, 15.424], [8.616, 9.665, 19.841], [6.654, 3.938, 14.903], [0.863, 7.149, 15.469], [6.812, 10.199, 14.622], [1.981, 9.47, 16.127], [6.811, 5.947, 18.351], [4.656, 3.48, 15.833]]}, "structure_after_r2SCAN": {"cell_angstrom": [10.5, 10.5, 29.0], "elements": "Si O O O O O O O O O Si O Si O O Si Si Si O O O O Si O O O O O Si O O Si O O O Si Si O O O O O O O O Si O Si O O Si Si Si O Si Si Si Si O O Si O O Si O O O Si O O Si O O O Hf Hf Hf O O Hf Hf O O O O Hf O O O Hf O O Hf O O O Hf O O Hf Hf Hf O Hf O O O O Hf O Hf O O O Hf Hf O O O O Hf O Hf O Hf O O O O Hf O O O O O O O Hf O O O O Hf Hf O Y O Y O O Y O O Gd O O Y O Gd O Y O Y O", "tags": "10111111100010110000100100100100111111000100100010111111100011001100011121121111111122221112121212122121122122222111212221212212122211211121122211111111111111111111", "positions_angstrom": [[6.263, 3.708, 11.29], [1.604, 3.578, 8.537], [8.786, 1.959, 9.308], [10.077, 4.031, 10.058], [5.748, 4.133, 12.706], [8.578, 9.953, 9.931], [9.405, 2.053, 11.851], [5.769, 4.47, 9.978], [5.476, 10.065, 10.584], [5.848, 6.997, 8.899], [1.526, 3.075, 7.003], [8.261, 9.441, 5.272], [9.055, 2.904, 10.558], [1.726, 1.472, 6.938], [9.991, 6.19, 11.637], [0.96, 6.744, 11.082], [8.939, 3.014, 5.918], [4.393, 4.19, 6.945], [9.164, 0.213, 7.395], [5.529, 4.785, 5.887], [3.402, 1.037, 10.172], [5.599, 0.946, 6.101], [9.341, 0.075, 5.778], [4.686, 10.709, 15.549], [7.541, 5.536, 7.457], [2.897, 3.779, 6.34], [7.163, 1.891, 15.277], [0.413, 10.182, 5.516], [8.28, 0.438, 8.716], [1.808, 7.192, 12.316], [4.138, 5.215, 8.178], [7.196, 8.347, 5.904], [1.64, 5.473, 10.319], [7.518, 6.684, 12.166], [0.914, 0.178, 10.006], [2.249, 8.177, 15.414], [1.472, 9.231, 9.37], [7.871, 8.272, 14.413], [1.435, 9.415, 7.756], [3.192, 10.084, 5.868], [8.231, 4.339, 5.215], [7.969, 4.205, 11.14], [5.116, 2.912, 7.641], [6.744, 0.899, 8.431], [8.345, 6.561, 9.662], [7.1, 5.345, 5.897], [7.702, 2.66, 6.942], [7.386, 6.855, 8.4], [3.009, 9.036, 9.885], [7.171, 6.848, 5.217], [1.182, 3.982, 9.996], [4.899, 5.793, 9.505], [1.943, 1.175, 10.892], [6.331, 2.092, 11.106], [4.16, 10.168, 9.66], [8.49, 5.931, 11.125], [6.02, 0.597, 11.728], [1.708, 10.411, 6.499], [7.702, 8.119, 7.434], [9.097, 1.572, 5.127], [7.379, 6.829, 13.817], [8.394, 5.686, 14.438], [4.488, 10.1, 8.097], [6.295, 1.896, 7.239], [0.649, 7.985, 10.009], [1.658, 0.55, 12.347], [5.653, 8.899, 5.922], [4.717, 10.113, 6.488], [10.487, 3.394, 6.429], [1.667, 2.768, 10.952], [3.004, 3.9, 15.062], [4.184, 6.336, 10.801], [4.515, 6.453, 23.654], [3.045, 6.801, 19.157], [6.8, 3.255, 18.457], [5.954, 9.956, 22.128], [8.991, 1.494, 16.119], [5.625, 1.407, 17.972], [3.196, 9.828, 19.33], [9.672, 1.15, 19.515], [4.359, 8.194, 19.685], [5.533, 6.535, 20.092], [5.94, 2.632, 20.118], [8.137, 4.671, 19.126], [2.073, 6.455, 23.603], [0.703, 2.956, 22.122], [9.766, 9.955, 23.654], [4.839, 1.206, 21.836], [2.702, 2.249, 15.085], [4.32, 1.249, 19.639], [8.28, 7.94, 18.213], [10.088, 8.206, 21.84], [6.974, 9.683, 18.396], [4.84, 8.204, 21.841], [5.859, 6.469, 14.194], [10.089, 4.706, 21.838], [1.74, 6.289, 17.586], [2.073, 2.956, 23.596], [2.969, 1.308, 17.843], [8.619, 4.704, 23.231], [5.956, 2.955, 22.133], [10.126, 4.728, 19.231], [9.766, 6.455, 23.654], [9.813, 8.335, 19.516], [5.668, 10.004, 20.022], [4.839, 4.704, 21.84], [2.115, 1.203, 21.641], [10.284, 5.575, 17.366], [0.704, 6.456, 22.128], [2.073, 9.959, 23.601], [3.367, 4.703, 23.229], [7.324, 2.958, 23.61], [7.367, 4.701, 21.647], [6.97, 4.505, 16.854], [3.594, 4.76, 19.812], [4.299, 1.822, 16.474], [7.367, 1.211, 21.647], [0.027, 2.89, 19.979], [7.366, 8.205, 21.646], [4.514, 9.954, 23.652], [3.367, 1.204, 23.226], [8.35, 1.933, 18.184], [5.953, 6.454, 22.13], [2.046, 4.742, 16.119], [3.368, 8.204, 23.23], [7.324, 9.959, 23.601], [5.051, 4.505, 18.5], [2.117, 4.707, 21.642], [0.516, 10.043, 19.914], [8.618, 8.205, 23.23], [9.767, 2.954, 23.651], [10.088, 1.205, 21.836], [-0.014, 0.712, 17.661], [1.766, 4.715, 18.858], [4.514, 2.953, 23.655], [3.358, 2.858, 20.057], [3.161, 8.457, 14.117], [1.708, 10.185, 17.984], [7.324, 6.456, 23.603], [9.513, 10.566, 14.797], [0.019, 6.522, 20.029], [2.116, 8.205, 21.646], [0.704, 9.955, 22.126], [8.619, 1.205, 23.231], [0.605, 8.302, 17.958], [9.492, 8.728, 15.927], [7.37, 10.532, 12.45], [3.027, 10.716, 13.981], [4.97, 0.588, 12.965], [7.734, 10.113, 16.632], [3.81, 6.451, 12.882], [2.828, 4.679, 13.687], [5.591, 8.267, 18.077], [9.524, 10.442, 11.849], [3.058, 7.382, 16.555], [9.701, 3.15, 15.489], [10.437, 5.073, 15.183], [8.498, 9.988, 19.67], [6.686, 4.061, 14.765], [0.781, 7.382, 15.315], [6.657, 10.348, 14.574], [1.869, 9.709, 15.979], [6.634, 6.232, 18.167], [4.562, 3.716, 15.628]]}, "run_times": ["melt and quench of 2 cells with the learned potential PET-MAD, 64 runs (164 atoms): 2,762 to 4,802 s each on 4 vCPUs (AMD EPYC, Intel Xeon).", "r²SCAN relaxation in VASP, 128 runs (164 atoms): 996 to 7,577 s each on 16 vCPUs (AMD EPYC, Intel Xeon).", "HSE06 single point in VASP, 4 runs (164 atoms): 1,537 to 2,194 s each on 16 vCPUs (AMD EPYC, Intel Xeon)."]}